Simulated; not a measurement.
{"formula": "Rb3LiNp2Se6", "space_group": "C2/m", "property": "electric field gradients and quadrupole couplings", "method": {"name": "r²SCAN+rVV10", "program": "dft", "known_error": "In our tests on 74 crystals, none a known magnet or with a U, 83 quadrupole couplings lay typically 10% from the measured ones, but small ones can be far off, and in four salts with nearly degenerate d orbitals Fe's Mössbauer splittings were mostly 1.6 to 3 times too large."}, "notes": ["The gradients are for atoms at rest. Vzz is the tensor's principal value of largest size. A coupling is the size of eQVzz/h, for the isotope's tabulated quadrupole moment Q (Stone, IAEA, INDC(NDS)-0833, 2021). A site's number counts its element's sites in the structure's order.", "Spin–orbit coupling is left out, which can move the gradients at and beside Np. In our tests it moved some heavy elements' by next to nothing, and Bi's in Bi₂Se₃ by over half.", "The remaining notes are on the crystal's structure and ground state.", "A partly filled 5f shell has several states in r²SCAN, and a calculation can end in one that is up to 0.1 eV per atom above the lowest, with another gap and another ranking of the magnetic orders.", "The ground state's moments on neptunium are the spins alone, without the orbital moments that spin–orbit coupling brings. The real moments on neptunium, and their order, may be quite different, or they may vanish.", "r²SCAN puts the filled 5f levels of neptunium too high and the empty ones too low, so the real gap may be much wider than r²SCAN's.", "With spin–orbit coupling a gap in r²SCAN+rVV10 is usually too narrow, so it needn't be nearer the real one than the gap without.", "r²SCAN+rVV10 can choose the wrong magnetic order, or give one to a crystal that really has none."], "caution": "Some of these results are doubtful; see the notes after them.", "values": {"sites": {"Rb1": {"Vzz_1e21_V_per_m2": -5.92, "asymmetry": 0.06, "isotope": "87Rb", "quadrupole_coupling_size_MHz": 19.1, "highest_NQR_line_MHz": 9.57}, "Rb2": {"Vzz_1e21_V_per_m2": -5.65, "asymmetry": 0.01, "isotope": "87Rb", "quadrupole_coupling_size_MHz": 18.3, "highest_NQR_line_MHz": 9.13}, "Li": {"Vzz_1e21_V_per_m2": 0.026, "asymmetry": 0.43, "Vzz_axis": "at 67° to its shortest bond (to Se)", "isotope": "7Li", "quadrupole_coupling_size_MHz": 0.025, "highest_NQR_line_MHz": 0.013}, "Np": {"Vzz_1e21_V_per_m2": null}, "Se1": {"Vzz_1e21_V_per_m2": 1.39, "asymmetry": 0.63}, "Se2": {"Vzz_1e21_V_per_m2": 1.09, "asymmetry": 0.87}}}, "structure": {"cell": {"a": 7.307, "b": 12.669, "c": 8.2, "beta": 107.08}, "sites": [["Rb", "2a", 0, 0, 0], ["Rb", "4g", 0, 0.3413, 0], ["Li", "2d", 0, 0.5, 0.5], ["Np", "4h", 0, 0.1673, 0.5], ["Se", "4i", 0.2197, 0, 0.6917], ["Se", "8j", 0.2391, 0.3264, 0.6972]], "relaxed_in": "r²SCAN+rVV10", "starting_structure": "a calculated one from the Alexandria database"}, "ground_state": {"method": "r²SCAN+rVV10", "program": "dft", "energy_above_hull_meV_per_atom": 11, "magnetic_order": "antiferromagnetic"}, "notes_on_the_results": {"notes": ["In 10²¹ V/m², Vzz comes out as +9.74 (asymmetry 0.11) at Np. That isn't given as a value, since the f shell may be partly filled, and this calculation can't be relied on for which of its orbitals are filled.", "The gradients are those of the magnetic state, whose order, uneven filling of the orbitals or slight distortion can give a site a gradient or an asymmetry that the structure's symmetry forbids. Where it makes a site's atoms differ, the largest is given. Vzz runs from −1.03 to +1.09 at Se2. An NQR line leaves out the hyperfine field of that order, which would split it.", "Where the asymmetry is near 1, Vzz's sign and axis say little.", "The remaining notes are on the crystal's structure and ground state.", "The ground state's band edges weren't searched for again with spin–orbit coupling, so its gap with that may be too wide."]}, "run_times": {"this_property": ["r²SCAN+rVV10 single point with electric field gradients (24 atoms, 72 k-points, spin-polarised): 12 min on 16 vCPUs (AMD EPYC)."]}}